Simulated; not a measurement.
{"formula": "Ba2CaAg3Sn4", "space_group": "P-4m2", "property": "Bader charges", "method": {"name": "r²SCAN, with Bader's analysis of the density", "program": "our DFT code", "known_error": "In our tests on over 100 crystals, our DFT code's and VASP's mean charges of an element differed by 0.01 e in the median, and by about 0.3 e at most, in perchlorates, where our DFT code's match a calculation with all the electrons."}, "notes": ["Sites are numbered by element in the order of the structure's list, and are given only where an element's atoms differ by 0.05 e or more.", "A Bader charge is not an oxidation state: in a salt it's usually smaller, and in an alloy it also counts how the atoms share the space.", "Our own script averages the atoms' charges, and gives any maximum of the density on a bond between two like atoms of a non-metal or metalloid to those atoms.", "Electrons between the atoms, as in an electride, count as an atom's unless the density has a maximum there.", "The values leave out spin–orbit coupling."], "structure": {"cell": {"a": 4.783, "c": 12.647}, "sites": [["Ba", "2g", 0, 0.5, 0.2646], ["Ca", "1a", 0, 0, 0], ["Ag", "1b", 0.5, 0.5, 0], ["Ag", "2g", 0, 0.5, 0.6276], ["Sn", "1c", 0.5, 0.5, 0.5], ["Sn", "1d", 0, 0, 0.5], ["Sn", "2g", 0, 0.5, 0.847]], "relaxed_in": "r²SCAN", "starting_structure": "a calculated one from the Alexandria database"}, "values": {"mean_charges_e": {"Ba": 1.27, "Ca": 1.35, "Ag": -0.56, "Sn": -0.55}, "charges_of_unlike_sites_e": {"Sn1": -0.1, "Sn2": -0.09, "Sn3": -1.01}, "mean_basin_volumes_Å3": {"Ba": 29.0, "Ca": 15.2, "Ag": 27.0, "Sn": 33.8}}, "ground_state": {"method": "r²SCAN", "program": "our DFT code", "energy_above_hull_meV_per_atom": 110, "magnetic_order": "none"}, "run_times": {"this_property": ["Our DFT code, r²SCAN single point with Bader charges (10 atoms, 324 k-points): 92 s on 4 vCPUs (Intel Xeon)."]}}